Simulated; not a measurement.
{"formula": "HfCoCuSn", "space_group": "F-43m", "property": "band gap and magnetic moments under pressure", "method": {"name": "r²SCAN, from cells of slightly less and more volume with the shape and atoms relaxed, at 0 K", "program": "dft", "known_error": "In our tests of r²SCAN on nine mostly stiff crystals without moments, the gap's dE/d ln V was on average 1.0 eV from the measured one and its dE/dP 7 meV per GPa, though a soft crystal's error per GPa can be many times that, and those tests say nothing of a magnet's slopes."}, "notes": ["The slopes leave out spin–orbit coupling, which can change them.", "The remaining notes are on the crystal's structure and ground state.", "r²SCAN puts the magnetic metals Cr, Fe and Co too low in energy beside many of their compounds, so one that has been made can seem unstable, most of all where that element is among its competing phases.", "r²SCAN can choose the wrong magnetic order, or give one to a crystal that really has none."], "caution": "The crystal's structure or ground state is in some doubt; see the notes after the results.", "values": {"gap_slope_with_pressure_meV_per_GPa": null, "gap_slope_with_log_volume_eV": null, "least_direct_gap_slope_with_log_volume_eV": null, "log_moment_slope_with_log_volume": 4.44, "hydrostatic_bulk_modulus_GPa": 151}, "structure": {"cell": {"a": 6.27}, "sites": [["Hf", "4a", 0, 0, 0], ["Co", "4c", 0.25, 0.25, 0.25], ["Cu", "4d", 0.75, 0.75, 0.75], ["Sn", "4b", 0.5, 0.5, 0.5]], "relaxed_in": "r²SCAN", "starting_structure": "a calculated one from the Open Quantum Materials Database"}, "ground_state": {"method": "r²SCAN", "program": "dft", "energy_above_hull_meV_per_atom": 110, "band_gap_eV": 0.06, "band_gap_with_spin_orbit_eV": 0.07, "magnetic_order": "antiferromagnetic"}, "notes_on_the_results": {"notes": ["With 1% less and more volume (steps of 0.01 in ln V), and the shape and atoms relaxed, in the same magnetic order, the pressure changes by +1.55 and −1.47 GPa, which is a bulk modulus of 151 GPa.", "The r²SCAN gap falls under 0.05 eV, which counts as none, when stretched, so no slope is given. From the squeezed cell to the stretched one, the conduction bands begin 0.100, 0.062 and 0.024 eV above the top of the valence bands.", "The integral of the spin density's size, which is 0.27 μB per atom, changes by −4.44% when squeezed and by +4.44% when stretched, so d ln m/d ln V is 4.44.", "The remaining notes are on the crystal's structure and ground state.", "In its magnetic order, a distortion strains the crystal by up to 0.2% and shifts atoms by up to 0.01 Å, which is averaged out in the structure that is given.", "Calculated moments can open a gap as narrow as this crystal's in one that is really a metal, as r²SCAN's do in TaSe₂, though a real gap may also be wider."]}, "run_times": {"this_property": ["r²SCAN relaxation in a fixed cell, 5 runs (8 atoms, 338 k-points, spin-polarised): from 7 s (1 step) to 30 s (4 steps) on 16 vCPUs, summing to 88 s.", "r²SCAN single point with band energies, 3 runs (8 atoms, 338 k-points, bands at 100 k-points, spin-polarised): 20 to 34 s each on 16 vCPUs (Intel Xeon), summing to 83 s.", "Together these used 46 vCPU-minutes."]}}